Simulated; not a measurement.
{"film": "amorphous In–Ga oxide (In:Ga = 2:1)", "defect": "an oxygen vacancy", "method": "Plane-wave PAW DFT in VASP 6.6.1, with the potentials In_d, Ga_d_GW, Zn, O and H, at 450 eV, in a periodic amorphous cell of about 72 metal atoms, made self-consistent at the one k-point (¼, ¼, ¼). Each run begins with a rough one in PBEsol, which in a charged cell gives a BRMIX warning, as it starts from neutral atoms. Every run is a single point at a structure that r²SCAN relaxed in our DFT code, in a cell that a learned potential had quenched. A defect's structure is a minimum from a search about one site. It needn't be the lowest there, nor its charge the stable one. The cell has one defect for about 100 O, and a uniform background cancels any charge. Its O are matched to the perfect film's by the least movement, which also names any vacant site, and a distance from the defect is from the nearest of that site and its H. r²SCAN and LAK are meta-GGAs, and HSE06 is a screened hybrid. A quadrupole coupling, as NMR sees it, is C_Q = eQV_zz/h, where V_zz is the largest principal value in size of the electric field gradient at the nucleus, with the atoms at rest and no spin. η is that tensor's asymmetry, from 0 to 1, and near 1 the sign of C_Q means little. Q is 2.85783 for ²H, −25.58 for ¹⁷O, 772 for ¹¹⁵In, 107 for ⁷¹Ga and 122 for ⁶⁷Zn, in mb (Pyykkö, Mol. Phys. 116, 1328, 2018), the last good to 8%. The cores are frozen, so their polarisation is left out. The atoms described are any H, any hydroxyl's O, the nearest metal to any H on metal and, where electrons are trapped, the nearby metal or pair of metals whose spheres gain most s electrons in r²SCAN. Beside an H, those must also match the metals that hold the electrons in our DFT code. If that leaves no O or no metal, the most changed one is added, which is that within 4 Å whose 1s level the defect moves most, up or down. In, Ga and Zn count as bonded to O within 2.65, 2.35 and 2.5 Å, and to H within 2.45, 2.2 and 2.25, and H to O within 1.3.", "film's_making": "The film is modelled by 8 cubic, periodic and stoichiometric cells of 180 atoms, with no surface and no hydrogen of their own. A learned potential cooled each from a melt, at 10 K/ps from 1,900 to 700 K, at no pressure. r²SCAN relaxed the cells to zero pressure, though a cube keeps a shear stress of about 1 GPa, and aged them: it put a vacancy (neutral, and +2) or a proton at each O, or a hydride beside each metal atom, relaxed, undid that and relaxed again, and kept any form that was over 0.04 eV lower with no O–O or metal–metal bond. A wider search can still find lower ones. A sputtered or ALD film isn't made so, and its structure may differ.", "known_errors": "Against PySCF's r²SCAN with all electrons in 11 small molecules, the gradients at In, Ga and Zn were on average 10 to 12% too small with the usual potentials, and 2 to 4% with semicore ones, which free the next s and p shells. With either they were about 4% too small at O, and 3% too large at H. In four cells of amorphous InGaZnO₄, semicore potentials raised In's by 10%, Ga's by 9% and Zn's by 4%. No value here is corrected for that. In five defects' cells with the usual potentials, a cutoff of 600 eV or four k-points moved an element's in r²SCAN by under 1% on average. No larger cell was tried, and no second code has repeated a film.", "lab_check": "Against seven measured couplings of Zn, Ga and O in crystalline oxides and hydroxides, r²SCAN's median miss was 20%, which misses our bar of 15%, LAK's 20% and HSE06's 18%. r²SCAN's were 20 to 26% too small at three Ga, 43% at the one Zn, and up to 17% too large at three O. With semicore potentials, which we tried afterwards, its median miss was 18%. We found none at In or H, or in a film.", "series": "Quadrupole couplings: oxygen vacancies in amorphous In–Ga oxide (In:Ga = 2:1)", "cell": {"name": "cell 4, site 80", "atoms_with_no_defect": "In48 Ga24 O108", "side_Å": 13.19, "film's_density_g/cm³": 6.44}, "charge": "0", "metals_about_the_vacant_site_in_the_perfect_film": "In2Ga", "atoms_within_4_Å_of_the_defect_or_described_below,_by_their_numbers_in_this_cell,_xyz_in_Å": "the vacant site: 0.00 0.00 0.00; In 17: 1.11 -0.62 1.09; In 33: -1.63 0.12 1.04; Ga 65: 0.51 1.58 -1.11; O 112: 1.95 0.40 -0.65; O 101: -1.27 1.85 -0.48; O 83: 0.84 -2.74 0.44; O 143: -2.90 -1.21 -0.07; O 160: 1.31 2.99 -0.18; O 78: -1.60 -1.84 2.18; O 107: 2.21 1.34 2.01; O 129: 0.41 1.56 -2.90; In 14: -1.88 -3.00 0.52; O 121: -0.72 2.78 2.23; O 165: -2.48 0.35 -2.80; In 7: 3.16 2.06 0.21; O 128: 2.42 -1.31 2.69; O 178: -3.11 1.09 2.14; In 23: -2.94 -1.58 -2.10; O 81: 1.55 -2.77 -2.37; Ga 51: 2.30 -3.20 -0.72", "about_this_form": ["In r²SCAN this form's highest filled level lies 0.3 to 0.7 eV under the conduction edge. ", "The perfect film here is a lower form of the cell, to which the search for this defect led."], "nuclei": [{"nucleus": "¹⁷O of atom 78", "is": "the most changed O within 4 Å", "neighbours_(and_how_many_O_each_metal_has)": "Ga at 1.79 Å (4 O), In at 2.04 Å (5 O), In at 2.27 Å (4 O)", "from_the_defect_Å": 3.27, "in_the_perfect_film": "Ga at 1.82 Å (4 O), In at 2.07 Å (6 O), In at 2.19 Å (5 O)", "moved_from_there_Å": 0.24, "in_the_perfect_film_in_r²SCAN": {"C_Q_MHz": 5.13, "η": 0.52}, "C_Q_MHz": {"r²SCAN": 4.12, "LAK": 3.77, "HSE06": 4.37}, "η": {"r²SCAN": 0.76, "LAK": 0.79, "HSE06": 0.8}}, {"nucleus": "¹¹⁵In of atom 17", "is": "a metal with a share of the trapped electrons", "neighbours": "O at 2.17, 2.20, 2.23 and 2.44 Å; nearest metal In at 2.83 Å", "from_the_defect_Å": 1.68, "in_the_perfect_film": "O at 2.06, 2.14, 2.16, 2.17, 2.26 and 2.65 Å; nearest metal Ga at 2.96 Å", "moved_from_there_Å": 0.79, "s_electrons_gained_in_r²SCAN": 0.14, "in_the_perfect_film_in_r²SCAN": {"C_Q_MHz": 210, "η": 0.6}, "C_Q_MHz": {"r²SCAN": -187, "LAK": -197, "HSE06": -202}, "η": {"r²SCAN": 0.66, "LAK": 0.59, "HSE06": 0.64}}, {"nucleus": "¹¹⁵In of atom 33", "is": "a metal with a share of the trapped electrons", "neighbours": "O at 2.08, 2.15, 2.27 and 2.33 Å; nearest metal In at 2.83 Å", "from_the_defect_Å": 1.94, "in_the_perfect_film": "O at 2.05, 2.08, 2.12, 2.19 and 2.30 Å; nearest metal Ga at 3.12 Å", "moved_from_there_Å": 0.27, "s_electrons_gained_in_r²SCAN": 0.11, "in_the_perfect_film_in_r²SCAN": {"C_Q_MHz": -260, "η": 0.87}, "C_Q_MHz": {"r²SCAN": -261, "LAK": -274, "HSE06": -280}, "η": {"r²SCAN": 0.55, "LAK": 0.52, "HSE06": 0.55}}], "other_atoms_within_4_Å": {"columns": "the atom (and its neighbours), its distance from the defect in Å, C_Q in MHz in the perfect film in r²SCAN, the same here in r²SCAN, LAK and HSE06, and η here in r²SCAN", "rows": ["Ga 65 (4 O) 1.99 20.5 22.7 22.8 23.4 0.57", "O 112 (In2Ga, was In3) 2.10 3.20 3.87 3.65 3.95 0.62", "O 101 (In3Ga) 2.30 -1.22 -2.76 -2.66 -2.86 0.65", "O 83 (In2Ga, was In3Ga) 2.90 1.65 3.46 3.23 3.58 0.39", "O 143 (In3, was In4) 3.14 1.31 -1.77 -1.57 -1.94 0.85", "O 160 (In2Ga) 3.27 -3.79 -2.27 -2.20 -2.31 0.70", "O 107 (In3Ga) 3.28 -4.95 -4.58 -4.40 -4.76 0.62", "O 129 (In2Ga) 3.32 5.38 4.94 4.46 5.22 0.71", "In 14 (5 O, was 6 O) 3.58 311 363 360 380 0.08", "O 121 (In3) 3.64 4.78 5.13 4.90 5.37 0.30", "O 165 (In4) 3.76 3.10 3.12 2.93 3.24 0.60", "In 7 (5 O) 3.78 -165 284 282 296 0.39", "O 128 (In2Ga) 3.84 5.71 4.65 4.39 4.84 0.36", "O 178 (In3Ga) 3.93 2.49 2.08 1.99 2.12 0.62", "In 23 (5 O) 3.94 296 322 317 338 0.82", "O 81 (In2Ga) 3.96 4.85 5.02 4.62 5.29 0.10", "Ga 51 (4 O, was 5 O) 4.00 10.2 22.4 22.5 23.0 0.14"]}, "run_times": ["r²SCAN ground state, with core levels and field gradients, in VASP, 2 runs (179 to 180 atoms): 457 to 883 s each on 16 vCPUs (AMD EPYC, Intel Xeon).", "LAK ground state, with core levels and field gradients, in VASP (179 atoms): 655 s on 16 vCPUs (Intel Xeon).", "HSE06 ground state, with core levels and field gradients, in VASP (179 atoms): 4,111 s on 16 vCPUs (AMD EPYC)."]}